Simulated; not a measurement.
{"formula": "CaCo2GeP", "space_group": "I4mm", "property": "magnetic ordering temperature, exchange couplings and magnons", "method": {"name": "r²SCAN linear response, with a classical Monte Carlo", "program": "The DFT code and UppASD 6.0.2"}, "notes": ["The spins are turned slightly, with all the electrons free to relax, and the energy is mapped on E = −Σ J e·e over pairs of unit vectors, so a positive J favours parallel spins.", "The Curie–Weiss temperature is much rougher than an ordering temperature, and can have the wrong sign where couplings compete.", "A coupling's neighbours are the number of such pairs that an atom of its first site has, on average.", "The remaining notes are on the crystal's structure and ground state.", "r²SCAN can give a metal moments that are too large, or that the real one lacks, and can choose the wrong order."], "caution": "Some of these results are doubtful; see the notes after them.", "values": {"neel_temperature_K": 87, "mean_field_temperature_K": 132, "curie_weiss_temperature_K": -23, "model_keeps_the_order": true, "magnon_bandwidth_meV": 217, "fastest_magnon_speed_km_per_s": 85, "mean_spins_with_what_they_induce_μB": {"Co": 0.56}, "chief_couplings": [{"pair": "Co–Co", "distance_Å": 2.74, "neighbours": 2, "spins": "opposed", "J_meV": -5.09}, {"pair": "Co–Co", "distance_Å": 2.74, "neighbours": 2, "spins": "parallel", "J_meV": 2.09}, {"pair": "Co–Co", "distance_Å": 3.88, "neighbours": 2, "spins": "opposed", "J_meV": -6.09}, {"pair": "Co–Co", "distance_Å": 3.88, "neighbours": 2, "spins": "opposed", "J_meV": -3.51}, {"pair": "Co–Co", "distance_Å": 5.49, "neighbours": 2, "spins": "parallel", "J_meV": 5.85}, {"pair": "Co–Co", "distance_Å": 5.49, "neighbours": 2, "spins": "parallel", "J_meV": 0.12}, {"pair": "Co–Co", "distance_Å": 6.14, "neighbours": 4, "spins": "parallel", "J_meV": -0.62}, {"pair": "Co–Co", "distance_Å": 6.14, "neighbours": 4, "spins": "opposed", "J_meV": -0.16}, {"pair": "Co–Co", "distance_Å": 6.31, "neighbours": 8, "spins": "parallel", "J_meV": 0.26}, {"pair": "Co–Co", "distance_Å": 8.23, "neighbours": 2, "spins": "parallel", "J_meV": 1.95}, {"pair": "Co–Co", "distance_Å": 8.23, "neighbours": 2, "spins": "opposed", "J_meV": 0.51}, {"pair": "Co–Co", "distance_Å": 10.98, "neighbours": 2, "spins": "parallel", "J_meV": 0.48}, {"pair": "Co–Co", "distance_Å": 10.98, "neighbours": 2, "spins": "parallel", "J_meV": 0.1}]}, "structure": {"cell": {"a": 3.881, "c": 9.962}, "sites": [["Ca", "2a", 0, 0, 0], ["Co", "4b", 0, 0.5, 0.2387], ["Ge", "2a", 0, 0, 0.3671], ["P", "2a", 0, 0, 0.6337]], "relaxed_in": "r²SCAN", "starting_structure": "a calculated one from the Open Quantum Materials Database"}, "ground_state": {"method": "r²SCAN", "program": "dft", "energy_above_hull_meV_per_atom": 0, "magnetic_order": "antiferromagnetic", "kind_of_order_is_decided_in_this_method": false}, "notes_on_the_results": {"notes": ["With all its spins parallel, the crystal lies 2.9 meV per spin above this order in r²SCAN, which is far less than in the model. So its spins don't follow the model, and none of these values can be relied on.", "In this calculation it is a metal.", "All of one atom's couplings add up to: Co +49.2 meV. In such a sum each counts as positive where it favours this order. The model fades them out between 12 and 24 Å, and each sum is of the faded ones, though the chief couplings are given whole. Pairs that the crystal's symmetry relates have different couplings in this order, which no Heisenberg model on a rigid lattice would give. One cause may be that the order strains the cell, so that the pairs' lengths differ from those listed by up to 0.10 Å. The couplings are therefore averaged for all but the magnons, and then add up to: Co +34.0 meV. In the model, parallel spins lie 20 meV per spin above this order, with the structure held.", "Cooled in UppASD, the model ends in a spiral or canted state, 0.03 meV per spin below this order. That gain is only 0.2% of the cooled state's energy. In that state the Co–Co pairs at 2.74 Å that are opposed in this order have a mean cosine of −0.93, and the Co–Co pairs at 6.31 Å that are parallel in this order have a mean cosine of +0.87. That is so near to this order that it counts as the same. But the DFT code, with all the couplings that its k-mesh gives and none faded out, warned that the order is unstable. So it is doubtful that the order holds, though the model keeps it.", "Moments this small change their size as they turn, which the model leaves out, so the temperatures may be wrong by a factor of two or more. Couplings that oppose this order cancel 31% of those that favour it. The Monte Carlo's figure is sensitive to errors in that share.", "The magnons are from linear spin-wave theory without anisotropy. The long waves' speed in the slowest direction couldn't be settled. The higher magnons would be broadened by the electrons' spin flips. The model holds these small moments at a fixed size, so its magnons may be far off.", "The response is on a k-mesh of 729 points, with a smearing of 0.1 eV.", "A metal's distant couplings converge slowly. In our test on 142 metals of up to 16 atoms, by the force theorem, a k-mesh 1.5 times as fine, with the couplings faded out by 36 Å, changed the mean-field temperature by a median 1%. It changed those stiffnesses and magnon speeds that we would give as values by a median 3%, and one in ten by over 14%, and it reversed the order's stability against small turns in 9 of the metals.", "The remaining notes are on the crystal's structure and ground state.", "The magnetic order is undecided, since the lowest states are too close to rank with confidence.", "In its magnetic order, a distortion strains the crystal by up to 1.2%, which is averaged out in the structure that is given."]}, "run_times": {"this_property": ["r²SCAN single point (10 atoms, 90 k-points, spin-polarised, light settings): 13 s on 4 vCPUs (AMD EPYC).", "r²SCAN single point with exchange couplings (10 atoms, 9×9×9 k-mesh, spin-polarised): 6.8 min on 16 vCPUs (Intel Xeon).", "UppASD, classical Heisenberg Monte Carlo temperature scan with the model's ground state and spin waves (4 spins and 3,032 couplings per cell, supercells of some thousands of spins): 17 min on 4 vCPUs (AMD EPYC).", "Together these used 3.0 vCPU-hours."]}}